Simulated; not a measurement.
{"formula": "CuScAs2O7", "space_group": "C2", "property": "large polarons", "method": {"name": "r²SCAN, by Fröhlich's model and Feynman's solution of it, from the band masses, the Born charges and the vibrations at Γ", "program": "dft", "known_error": "In our tests on six simple semiconductors and halides, the electrons' coupling lay within 20% of the value that follows from measurements in five (listed by Devreese, arXiv:cond-mat/0004497) and was half of it in CuCl (whose measured phonon we took from memory), and holes, edges of d or f bands and compounds of Pb, Bi or Po weren't tested."}, "notes": ["Spin–orbit coupling is left out. Where an edge is made of the levels of As, other than s levels, it can change that carrier's mass severalfold, and the other values change with the mass.", "Masses are in electron masses, at the polar phonons' energy from each band edge, and α is the Fröhlich coupling. The model leaves out short-range forces, which can trap a carrier whatever its α.", "Here k is in the reciprocal vectors of the cell that is given.", "The remaining notes are on the crystal's structure and ground state.", "r²SCAN binds monovalent Cu in oxides too weakly against divalent Cu and the metal, by about 0.1 eV for each Cu atom in our test against measurement. So it makes Cu₂O unstable against CuO and Cu, though the real one is stable.", "r²SCAN puts Cu's and Ag's filled d levels too high, so such a compound's gap is typically 0.8 to 1.5 eV too narrow, and can close."], "caution": "Some of these results are doubtful; see the notes after them.", "structure": {"cell": {"a": 6.86, "b": 8.476, "c": 4.922, "beta": 103.93}, "sites": [["Cu", "2a", 0, 0, 0], ["Sc", "2a", 0, 0.6251, 0], ["As", "4c", 0.2104, 0.2865, 0.4104], ["O", "2b", 0, 0.2044, 0.5], ["O", "4c", 0.1155, 0.8075, 0.2853], ["O", "4c", 0.1559, 0.4624, 0.2656], ["O", "4c", 0.246, 0.1485, 0.1795]], "relaxed_in": "r²SCAN", "starting_structure": "a calculated one from the Open Quantum Materials Database"}, "values": {"electron_frohlich_coupling": 1.98, "electron_polaron_binding_meV": 101, "electron_polaron_mass_m_e": 0.69, "hole_frohlich_coupling": null, "hole_polaron_binding_meV": null, "hole_polaron_mass_m_e": null, "mean_longitudinal_polar_phonon_meV": 49}, "ground_state": {"method": "r²SCAN", "program": "dft", "energy_above_hull_meV_per_atom": 60, "magnetic_order": "none"}, "notes_on_the_results": {"notes": ["ε∞ is 4.21 and ε₀ is 13.0, and 1/ε∞ − 1/ε₀, as a mean over directions, is 0.159. The longitudinal polar modes that screen most lie between 15 and 118 meV. One mean stands for them only roughly.", "Electrons, at Γ: the conductivity mass is 0.47, and α uses ⟨√m⟩² = 0.47. Summed over the polar modes, α is 1.98, and with a mean phonon of 49 meV the length √(ħ/2mω) is 12.8 Å. The polaron is bound by 101 meV, and its mass is 0.69.", "Holes, at the zone-boundary point k = (0, 0, 0.5): the conductivity mass is 4.7, and α uses ⟨√m⟩² = 5.6. Summed over the polar modes, α is 7.18, and with a mean phonon of 49 meV the length √(ħ/2mω) is 3.7 Å. The polaron is bound by 409 meV, and its mass is 200. With the band's anisotropy, the coupling is taken to add to the polaron's mass as α = 8.41 would in a round band. By direction and band, the masses run from about 2.9 to 25 or more, so one mass stands for them only roughly. The polaron's binding and mass are unsure, since so strongly coupled a carrier may well trap itself and hop, which a large polaron's model doesn't describe. None of these numbers for the holes counts as a value, since in r²SCAN another valley at a point near the zone-boundary point k = (0, 1, 0), or a flat stretch of the band, lies within 0.05 eV of their edge, and the model leaves that out.", "With so narrow a calculated gap, ε∞ and a light band's mass can be far off, and the polarons' values with them."]}, "run_times": {"this_property": ["r²SCAN DFPT Γ-point phonons, permittivity and Born charges with their ground state (11 atoms, 288 k-points, further k-points of its own for the field's response): 2.2 min on 16 vCPUs (Intel Xeon).", "r²SCAN single point with band energies, 2 runs (11 atoms, 200 k-points, bands at 105 k-points): 12 s each on 16 vCPUs (Intel Xeon).", "r²SCAN single point with band energies, 3 runs (11 atoms, 200 k-points): from 19 s to 32 s (both of those: bands at 25 k-points) on 4 vCPUs (Intel Xeon), summing to 72 s.", "Together these used 47 vCPU-minutes."]}}